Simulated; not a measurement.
{"formula": "La6Rh3Sn", "space_group": "P2_1/m", "property": "Mössbauer parameters", "of": {"nucleus": "119Sn"}, "method": {"name": "r²SCAN", "program": "dft", "known_error": "In our tests its isomer shifts missed 27 measured ones by 0.12 mm/s on average, and its splittings were typically a quarter off, and too large for tin(II)."}, "notes": ["The parameters are for atoms at rest. Velocities are for the γ ray of 23.87 keV. The splitting has the sign of eQVzz, for the excited level's tabulated quadrupole moment Q of −132 mb (Stone, IAEA, INDC(NDS)-0833, 2021).", "The isomer shift is against CaSnO₃ or SnO₂, from the density at the nucleus by a straight line that is fitted to the measured shifts of 27 sites. How well it ranks similar crystals hasn't been tested.", "Spin–orbit coupling is left out, which can move the gradients at and beside Sn. In our tests it moved some heavy elements' by next to nothing, and Bi's in Bi₂Se₃ by over half."], "values": {"sites": {"Sn": {"isomer_shift_mm_per_s": 1.95, "quadrupole_splitting_mm_per_s": -0.28, "Vzz_1e21_V_per_m2": 3.21, "asymmetry": 0.47, "Vzz_axis": "at 42° to its shortest bond (to La)"}}}, "structure": {"cell": {"a": 11.887, "b": 4.328, "c": 12.419, "beta": 107.91}, "sites": [["La", "2e", 0.0333, 0.25, 0.3952], ["La", "2e", 0.1055, 0.25, 0.9436], ["La", "2e", 0.3631, 0.25, 0.5384], ["La", "2e", 0.5806, 0.25, 0.9117], ["La", "2e", 0.7108, 0.25, 0.2338], ["La", "2e", 0.7847, 0.25, 0.7413], ["Rh", "2e", 0.0423, 0.25, 0.1637], ["Rh", "2e", 0.3427, 0.25, 0.914], ["Rh", "2e", 0.8202, 0.25, 0.5064], ["Sn", "2e", 0.4478, 0.25, 0.3035]], "relaxed_in": "r²SCAN", "starting_structure": "a calculated one from the Alexandria database"}, "ground_state": {"method": "r²SCAN", "program": "dft", "energy_above_hull_meV_per_atom": 48, "magnetic_order": "none"}, "notes_on_the_results": {"notes": ["By Löwdin's projections, Sn's valence shell holds 1.41 s and 3.13 p electrons, of which the p orbital along the axis of Vzz holds 1.03 electrons, and the two across it 1.05 each on average. These counts move charge from anions to cations, so they compare only between sites with like neighbours, and to about 0.03 electron. In our tests an imbalance of under 0.2 electron followed the gradient poorly. In a few test crystals an s electron was worth about +3.6 mm/s of shift, and a p electron −0.4."]}, "run_times": {"this_property": ["r²SCAN single point with electric field gradients, 2 runs (20 atoms): 44 s (144 k-points) and 1.8 min (320 k-points) on 16 vCPUs (Intel Xeon).", "r²SCAN single point (20 atoms, 144 k-points): 57 s on 16 vCPUs (Intel Xeon).", "Together these used 55 vCPU-minutes."]}}